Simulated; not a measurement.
{"formula": "Bi3B7O12", "space_group": "P-1", "property": "orbital make-up of the electronic states", "method": {"name": "r²SCAN, with Löwdin's projections of the states", "program": "our DFT code", "known_error": "In our tests on 61 crystals, our DFT code and VASP agreed within 0.05 eV on a centre and 1 point on a share nine times in ten, but another choice of orbitals often changes a share by 10 to 60% of itself, and typically moves a centre by 0.1 eV, or by 0.3 for an early metal's d and 0.7 for a metal's p."}, "notes": ["Our DFT code projects the states on free atoms' orbitals, made orthogonal by Löwdin's method, and our own script averages over energy, so counts and shares are approximate.", "A shell's centre is the mean energy of the middle 80% of its filled states, over all its element's atoms, and its marks are the means around their 10% and 90% points. Its count includes its share of the bonds, so a formally empty shell has one too.", "Energies are from the valence-band top, and states are counted down to −12 eV, or −17 for Bi 6s. A shell may have gaps between its marks, so its centre is a mean and needn't be a level. Weight in a distant band can pull a mark far out, and the centre too.", "The shares of the highest filled and the lowest empty state are means over any states that are degenerate with them. Those within 0.3 eV can differ, since a flatter band nearby can outweigh that state.", "The rest of the states lies in shells that aren't named, such as most elements' outer s, or in no orbital, as between the atoms.", "These states are calculated without spin–orbit coupling, which would split Bi 6p, and could mix or swap the make-up of the band edges.", "The remaining notes are on the crystal's structure and ground state.", "The ground state's band edges weren't searched for again with spin–orbit coupling, so its gap with that may be too wide. The ground state's two gaps alone don't show whether spin–orbit coupling has inverted the bands.", "With spin–orbit coupling a gap in r²SCAN is usually too narrow, unless the bands are inverted, so it needn't be nearer the real one than the gap without."], "caution": "Some of these results are doubtful; see the notes after them.", "values": {"filled_shells": {"Bi 6s": {"electrons_per_atom": 1.9, "centre_eV": -10.54, "lower_mark_eV": -12.6, "upper_mark_eV": -5.0}, "Bi 6p": {"electrons_per_atom": 2.4, "centre_eV": -2.55, "lower_mark_eV": -7.1, "upper_mark_eV": -0.4}, "B 2p": {"electrons_per_atom": 1.1, "centre_eV": -7.83, "lower_mark_eV": -10.3, "upper_mark_eV": -5.0}, "O 2p": {"electrons_per_atom": 4.8, "centre_eV": -5.75, "lower_mark_eV": -10.0, "upper_mark_eV": -3.1}}, "shares_within_0.3_eV_of_the_valence_band_top_percent": {"Bi 6p": 83, "O 2p": 9, "Bi 6s": 5, "B 2p": 1, "the rest": 3}, "shares_within_0.3_eV_of_the_conduction_band_bottom_percent": {"Bi 6p": 78, "O 2p": 10, "B 2p": 2, "Bi 6s": 1, "the rest": 8}, "shares_of_the_highest_filled_state_percent": {"Bi 6p": 81, "O 2p": 9, "Bi 6s": 6, "B 2p": 1, "the rest": 3}, "shares_of_the_lowest_empty_state_percent": {"Bi 6p": 77, "O 2p": 9, "B 2p": 2, "Bi 6s": 1, "the rest": 11}}, "structure": {"cell": {"a": 6.963, "b": 9.185, "c": 9.369, "alpha": 96.54, "beta": 104.03, "gamma": 98.04}, "sites": [["Bi", "2i", 0.0163, 0.3427, 0.0107], ["Bi", "2i", 0.1311, 0.053, 0.1821], ["Bi", "2i", 0.3312, 0.7827, 0.2559], ["B", "2i", 0.1377, 0.7134, 0.5123], ["B", "2i", 0.1441, 0.2498, 0.7], ["B", "2i", 0.206, 0.3106, 0.4651], ["B", "2i", 0.2952, 0.5267, 0.7993], ["B", "2i", 0.3176, 0.0646, 0.8604], ["B", "2i", 0.4114, 0.8033, 0.9001], ["B", "2i", 0.4932, 0.6767, 0.6711], ["O", "2i", 0.0064, 0.3365, 0.4182], ["O", "2i", 0.0714, 0.7621, 0.3757], ["O", "2i", 0.1583, 0.1182, 0.7757], ["O", "2i", 0.1986, 0.3889, 0.8155], ["O", "2i", 0.2589, 0.2498, 0.593], ["O", "2i", 0.2704, 0.6559, 0.8815], ["O", "2i", 0.2889, 0.916, 0.8596], ["O", "2i", 0.3255, 0.3382, 0.375], ["O", "2i", 0.3382, 0.7233, 0.5567], ["O", "2i", 0.4144, 0.5348, 0.707], ["O", "2i", 0.447, 0.2099, 0.1888], ["O", "2i", 0.4845, 0.1664, 0.9382]], "relaxed_in": "r²SCAN", "starting_structure": "a calculated one from the Alexandria database"}, "ground_state": {"method": "r²SCAN", "program": "our DFT code", "energy_above_hull_meV_per_atom": 89, "magnetic_order": "none"}, "notes_on_the_results": {"notes": ["What a shell has below the lowest energy that is counted, as in the 2s bands of N, O and F, is left out, so its count can be short. That limit may run through a band here, so the marks and centres of B 2p and O 2p may depend on it.", "The remaining notes are on the crystal's structure and ground state.", "At its size, the gap in r²SCAN is typically 20 to 40% too narrow, by our tests, and can be under half the real one."]}, "run_times": {"this_property": ["Our DFT code, r²SCAN single point with density of states (44 atoms, 80 k-points, 441-point k-mesh for the density of states): 3.7 min on 16 vCPUs (AMD EPYC)."]}}